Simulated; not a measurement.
{"formula": "Ti1.25Sc3.75Ge4", "space_group": "Pnma", "property": "random alloy", "of": {"alloy": "(Ti1-xScx)5Ge4", "x": 0.75}, "method": {"name": "r²SCAN on a special quasirandom cell of 36 atoms, at 0 K and without the entropy of mixing", "program": "The DFT code, and icet 4.0 for the arrangement", "known_error": "We have no test on such alloys, and in our tests on eight alloys of two metals, the mixing energy missed the measured or fitted one by 17 meV per atom on average, and by 48 in Cu–Au."}, "notes": ["In our tests on metals, r²SCAN made strong magnets' moments 14% too large on average, and gave moments to many that have no magnetic order, which can also shift a mixing energy.", "Ti could take 3 kinds of site, and which it prefers wasn't sought.", "The formation energy is relative to hcp Sc (ferromagnetic in r²SCAN, unlike the real metal; the moments lower that metal by about 40 meV per Sc atom), ω-Ti (lower in r²SCAN than its usual form) and diamond Ge."], "caution": "Some of these results are doubtful; see the notes after them.", "structure": {"cell": {"a": 6.933, "b": 13.651, "c": 7.192}, "sites": [[{"Ti": 0.25, "Sc": 0.75}, "4c", 0.2457, 0.25, -0.0006], [{"Ti": 0.25, "Sc": 0.75}, "8d", 0.0716, 0.1097, 0.6748], [{"Ti": 0.25, "Sc": 0.75}, "8d", 0.0785, 0.6099, 0.8242], ["Ge", "4c", 0.117, 0.25, 0.3659], ["Ge", "4c", 0.374, 0.25, 0.6338], ["Ge", "8d", 0.247, 0.0407, -0.0002]], "relaxed_in": "r²SCAN", "starting_structure": "one between the relaxed Ti5Ge4 and Sc5Ge4, both begun in the structure of Ti5Ge4, which is a calculated one from the Materials Project"}, "values": {"mixing_energy_meV_per_atom": 21.5, "interaction_parameter_eV_per_shared_site": 0.207, "formation_energy_eV_per_atom": -0.858, "net_spin_moment_μB_per_atom": 0.1, "mean_sizes_of_spin_moments_in_atomic_spheres_μB": {"Ti": 0.43}, "density_g_per_cm3": 5.11, "volume_Å3_per_atom": 18.73, "volume_above_vegards_law_percent": 0.6}, "ground_state": {"method": "r²SCAN", "program": "dft", "energy_above_hull_meV_per_atom": 41}, "notes_on_the_results": {"notes": ["The cell didn't keep the structure that is given, since it was strained by 7%, so its values are those of a distorted form.", "Among measured and predicted phases the hull is of Sc5Ge4 (Pnma) and Sc2Ti3Ge4 (P2_1/c), and lies 19 meV per atom below the end members in this structure, from which the mixing energy is taken.", "The mixing energy takes the end members on the cell's own k-points, and would be 21.5 meV per atom with them on their usual meshes. In our tests on small cells of metals, the k-points left errors of up to 4 meV per atom in the mixing energy.", "Neither end member was found to have moments, and the cell was started with parallel spins on Ti. Another cell, which was started without spin, gave a mixing energy of 23.7 meV per atom, at x = 0.75. No other start was tried, so a lower state may exist.", "The structure is the supercell's average, in Ti5Ge4's symmetry, and the atoms lie up to 0.46 Å from its sites. A learned potential took the relaxation's first steps, and DFT finished it."]}, "run_times": {"this_property": ["The learned potential PET-MAD, first guess at the structure, which DFT may not use, 2 runs (36 atoms): 10 to 25 s each on 4 vCPUs.", "r²SCAN single point, 11 runs (36 atoms): from 41 s (64 k-points, light settings) to 5.2 min (64 k-points, spin-polarised, light settings) on 4 vCPUs, summing to 29 min.", "r²SCAN single point, 3 runs: from 23 s (36 atoms, 180 k-points) to 3.1 min (72 atoms, 32 k-points, spin-polarised, light settings) on 16 vCPUs, summing to 4.1 min.", "r²SCAN relaxation (36 atoms, 64 k-points, 5 steps): 45 s on 16 vCPUs (AMD EPYC).", "r²SCAN single point with band energies (36 atoms, 72 k-points, bands at 107 k-points): 56 s on 16 vCPUs (Intel Xeon 6975P-C).", "r²SCAN single point, 17 runs: from 8 s (36 atoms, 48 k-points, light settings) to 7.9 min (36 atoms, 140 k-points, spin-polarised) on 16 vCPUs, summing to 24 min.", "r²SCAN relaxation, 4 runs (36 atoms, 6 steps): from 43 s (24 k-points) to 8.6 min (64 k-points, spin-polarised) on 16 vCPUs (Intel Xeon), summing to 14 min.", "r²SCAN single point with band energies (36 atoms, 64 k-points, bands at 94 k-points): 87 s on 16 vCPUs (Intel Xeon).", "The learned potential PET-OMat, relaxations of the shaken end members, with the choice of their supercell (36 atoms): 23 s on 4 vCPUs (AMD EPYC).", "icet and the learned potential PET-OMat, search for a special quasirandom structure, and its relaxation to start DFT from (36 atoms): 58 s on 4 vCPUs (AMD EPYC).", "r²SCAN relaxation, unconverged, 2 runs (36 atoms, 64 k-points, 6 steps): 4.1 min and 11 min (spin-polarised) on 16 vCPUs (Intel Xeon).", "Together these used 18 vCPU-hours.", "Its runs, timed or not, include those on its pure end members."]}}